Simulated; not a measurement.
{"formula": "Cr4SnSe8", "space_group": "F-43m", "property": "electric field gradients and quadrupole couplings", "method": {"name": "r²SCAN", "program": "dft", "known_error": "In our tests on 74 crystals, none a known magnet or with a U, 83 quadrupole couplings lay typically 10% from the measured ones, but small ones can be far off, and in four salts with nearly degenerate d orbitals Fe's Mössbauer splittings were mostly 1.6 to 3 times too large."}, "notes": ["The gradients are for atoms at rest. Vzz is the tensor's principal value of largest size. A coupling is the size of eQVzz/h, for the isotope's tabulated quadrupole moment Q (Stone, IAEA, INDC(NDS)-0833, 2021). A site's number counts its element's sites in the structure's order.", "Spin–orbit coupling is left out, which can move the gradients at and beside Sn. In our tests it moved some heavy elements' by next to nothing, and Bi's in Bi₂Se₃ by over half.", "The gradients are those of the magnetic state, whose order, uneven filling of the orbitals or slight distortion can give a site a gradient or an asymmetry that the structure's symmetry forbids. Where it makes a site's atoms differ, the largest is given. An NQR line leaves out the hyperfine field of that order, which would split it.", "The remaining notes are on the crystal's structure and ground state.", "Without a U, r²SCAN can turn an insulating sulfide or selenide with moments into a metal, as r²SCAN did GaV₄S₈ in our tests, though most such metals had no gap in HSE06 either.", "r²SCAN can give a metal moments that are too large, or that the real one lacks, and can choose the wrong order."], "caution": "Some of these results are doubtful; see the notes after them.", "values": {"sites": {"Cr": {"Vzz_1e21_V_per_m2": -1.16, "asymmetry": 0.0, "Vzz_axis": "along ⟨111⟩", "isotope": "53Cr", "quadrupole_coupling_size_MHz": 4.22, "highest_NQR_line_MHz": 2.11}, "Sn": {"Vzz_1e21_V_per_m2": 0.0}, "Se1": {"Vzz_1e21_V_per_m2": 29.0, "asymmetry": 0.0}, "Se2": {"Vzz_1e21_V_per_m2": -3.62, "asymmetry": 0.0}}}, "structure": {"cell": {"a": 10.675}, "sites": [["Cr", "16e", 0.3836, 0.3836, 0.3836], ["Sn", "4a", 0, 0, 0], ["Se", "16e", 0.1392, 0.1392, 0.1392], ["Se", "16e", 0.6156, 0.6156, 0.6156]], "relaxed_in": "r²SCAN", "starting_structure": "a calculated one, made by putting other elements into a structure from the Materials Project or the Crystallography Open Database and relaxing it with the learned potential PET-OMat"}, "ground_state": {"method": "r²SCAN", "program": "dft", "energy_above_hull_meV_per_atom": 5, "magnetic_order": "ferromagnetic", "kind_of_order_is_decided_in_this_method": false}, "notes_on_the_results": {"notes": ["Among the atoms of Cr, Vzz lies along 4 different directions.", "By Löwdin's projections, Cr's d orbitals hold 4.74 electrons, and dxy + dx²−y² − (dxz + dyz)/2 − dz² is −0.04, with z along the axis of Vzz. These counts move charge from anions to cations, so they compare only between sites with like neighbours, and to about 0.03 electron. A positive imbalance makes Vzz more positive, but uneven p orbitals, which aren't counted, often outweigh it.", "At Se1 and Se2, a coarser mesh of k-points may change the gradient by up to a quarter, or by 0.04 × 10²¹ V/m² where it is small.", "The remaining notes are on the crystal's structure and ground state.", "The magnetic order is undecided, since the lowest states are too close to rank with confidence.", "Spin–orbit coupling takes the ground state's density of states at the Fermi level from 0.14 to 0.00 per eV per atom."]}, "run_times": {"this_property": ["r²SCAN single point with electric field gradients (13 atoms, 9×9×9 k-mesh, spin-polarised): 33 s on 16 vCPUs (AMD EPYC).", "r²SCAN single point with electric field gradients (13 atoms, 7×7×7 k-mesh, spin-polarised): 71 s on 4 vCPUs (AMD EPYC).", "r²SCAN single point (13 atoms, 432 k-points, spin-polarised): 39 s on 16 vCPUs (AMD EPYC).", "Together these used 24 vCPU-minutes."]}}